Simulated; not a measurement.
{"formula": "K6Tl2Sb3", "space_group": "C2/c", "property": "relaxed structure and formation energy", "method": {"name": "r²SCAN+rVV10", "program": "dft"}, "notes": ["A learned potential took the relaxation's first steps, and DFT finished it. No distortion of lower symmetry was looked for, except any that an order of spins or orbitals brings, so the crystal may be unstable against one.", "The values with spin–orbit coupling rest on a further run, with no atom moved. All the others leave it out.", "The hull is built from a list of measured and predicted phases of these elements, in the same method. Most of those were relaxed by a learned potential and then loosely by DFT, which in a few left the potential's cell as it was.", "Without spin–orbit coupling, which lowers free atoms of Tl, Pb, Bi and Po, the cohesive energy is too high.", "A label such as K1 counts that element's sites, in the structure's order.", "The formation energy is relative to bcc K, hcp Tl and rhombohedral Sb.", "Our list of phases has no other structure of this formula, so none was compared."], "caution": "Some of these results are doubtful; see the notes after them.", "values": {"formation_energy_eV_per_atom": -0.517, "energy_above_hull_meV_per_atom": 0, "cohesive_energy_eV_per_atom": 2.21, "band_gap_eV": 0.38, "gap_is_direct": false, "least_direct_gap_eV": 0.45, "density_g_per_cm3": 4.17, "volume_Å3_per_atom": 36.47, "magnetic_order": "none", "formation_energy_with_spin_orbit_eV_per_atom": -0.52, "band_gap_with_spin_orbit_eV": 0.34, "least_direct_gap_with_spin_orbit_eV": 0.41, "dimensions_of_bonding": 3, "is_polar": false, "nearest_neighbours_Å": {"Tl–Sb": 3.06, "K–Tl": 3.41, "K–Sb": 3.47}, "neighbours": {"K1": "4 Sb (2 at 3.47 and 2 at 3.55 Å), 7 K at 3.84 to 4.19 Å and 4 Tl (2 at 3.91 and 2 at 4.11 Å)", "K2": "4 Sb (2 at 3.47 and 2 at 3.61 Å), 7 K at 3.84 to 4.12 Å and 4 Tl (2 at 3.96 and 2 at 4.17 Å)", "K3 and K4": "4 Sb at 3.53 to 3.78 Å, 2 Tl at 3.56 to 3.81 Å and 6 K at 3.80 to 4.03 Å", "K5": "4 Sb at 3.53 to 3.68 Å, 3 Tl (1 at 3.64, 1 at 3.70 and 1 at 3.84 Å) and 5 K (3 at 3.84, 1 at 3.98 and 1 at 4.12 Å)", "K6 and K7": "1 Tl at 3.41 to 3.42 Å, 4 Sb at 3.51 to 3.67 Å and 6 K at 3.79 to 4.19 Å [more Tl from 4.18 Å]", "Tl1": "3 Sb (1 at 3.06, 1 at 3.09 and 1 at 3.16 Å), 2 Tl at 3.22 and 3.74 Å and 5 K at 3.41 to 3.96 Å", "Tl2": "3 Sb (1 at 3.21 and 2 at 3.22 Å), 8 K at 3.56 to 4.17 Å and 1 Tl at 3.74 Å", "Sb1": "2 Tl at 3.16 and 3.22 Å and 8 K at 3.47 to 3.72 Å", "Sb2 and Sb3": "2 Tl at 3.06 to 3.22 Å and 8 K at 3.52 to 3.78 Å"}, "lowest_mixture_of_other_formulas": [{"formula": "K3Tl3Sb2", "space_group": "Cmcm", "share_of_atoms": 0.485, "formation_energy_eV_per_atom": -0.365, "structure_is_by_analogy": true}, {"formula": "K2Sb", "space_group": "Pnma", "share_of_atoms": 0.273, "formation_energy_eV_per_atom": -0.56, "structure_is_by_analogy": true}, {"formula": "K3Sb", "space_group": "P6_3/mmc", "share_of_atoms": 0.242, "formation_energy_eV_per_atom": -0.551, "structure_is_from": "the Materials Project"}], "energy_above_that_mixture_meV_per_atom": -54}, "measured": ["Measured at an unlisted temperature: a = 9.951 Å, b = 17.137 Å, c = 19.640 Å and β = 104.26° (Chi and Corbett, Inorganic Chemistry 40, 2705, 2001; COD 4343707). The relaxed volume is 1.1% smaller. In the measured cell, the relaxed fractional coordinates put every atom within 0.05 Å of its measured place.", "Measured: volume 36.89 Å³/atom (diffraction)."], "structure": {"cell": {"a": 9.911, "b": 16.998, "c": 19.651, "beta": 104.18}, "sites": [["K", "4e", 0, 0.0244, 0.25], ["K", "4e", 0, 0.7982, 0.25], ["K", "8f", 0.0328, 0.0944, 0.4452], ["K", "8f", 0.0558, 0.2726, 0.9462], ["K", "8f", 0.0891, 0.4252, 0.4466], ["K", "8f", 0.1675, 0.2445, 0.3217], ["K", "8f", 0.171, 0.4159, 0.8234], ["Tl", "8f", 0.1455, 0.4146, 0.2275], ["Tl", "8f", 0.2104, 0.0849, 0.9317], ["Sb", "8f", 0.1215, 0.0889, 0.6304], ["Sb", "8f", 0.1579, 0.2709, 0.1351], ["Sb", "8f", 0.1667, 0.4386, 0.6382]], "relaxed_in": "r²SCAN+rVV10", "before_relaxation": {"source": "a measured one from the Crystallography Open Database", "space_group": "C2/c", "cell": {"a": 9.951, "b": 17.137, "c": 19.64, "beta": 104.26}, "sites": [["K", "4e", 0, 0.0238, 0.25], ["K", "4e", 0, 0.7995, 0.25], ["K", "8f", 0.0314, 0.0934, 0.4461], ["K", "8f", 0.0561, 0.2729, 0.9467], ["K", "8f", 0.0905, 0.4254, 0.4459], ["K", "8f", 0.1673, 0.2442, 0.3223], ["K", "8f", 0.1719, 0.4156, 0.8232], ["Tl", "8f", 0.1453, 0.4144, 0.2278], ["Tl", "8f", 0.2103, 0.085, 0.9293], ["Sb", "8f", 0.1225, 0.089, 0.6316], ["Sb", "8f", 0.1582, 0.272, 0.1358], ["Sb", "8f", 0.1668, 0.4397, 0.6388]]}}, "notes_on_the_results": {"notes": ["With a gap as narrow as this crystal's, r²SCAN+rVV10 can put the wrong valley lowest, as it does in Ge.", "The relaxed crystal is itself among the listed phases, one from the Materials Project, and the Materials Project or the COD lists a sample in its space group.", "No moments survive from a start with parallel spins.", "The band gap is indirect, from a point near k = (0.21, 0.08, 0.11) to a point near k = (0.52, 0, −0.18). At their nearest, the two edges' k-points lie 0.21 Å⁻¹ apart. The least direct gap lies at a point near k = (0.25, 0, 0.03). Here k is in the reciprocal axes of the conventional cell.", "Spin–orbit coupling changes the gap by at most a third, and on average narrows the direct gaps by under a third of the least one, so the bands are taken not to be inverted by it. Its band edges weren't searched for again with spin–orbit coupling, so its gap with that may be too wide.", "In r²SCAN+rVV10, a gap as narrow as this crystal's is often half the real one, or less."], "on_the_method": {"known_error": "On compounds with a large volume per atom in our tests, it missed measured formation enthalpies by 0.06 eV per atom and volumes by 1.7% on average. Its competing phases and elements may have used any of our builds. Put on one zero, their energies agreed within 0.13 meV per atom in nine of ten, but about one magnetic run in fifty ended in another state."}}, "run_times": {"relaxation_and_ground_state": ["The learned potential PET-MAD, first guess at the structure, which DFT may not use (44 atoms): 11 s on 4 vCPUs (AMD EPYC).", "r²SCAN+rVV10 single point, 2 runs (44 atoms, 9 k-points): 17 s and 26 s (spin-polarised) on 16 vCPUs (AMD EPYC).", "r²SCAN+rVV10 relaxation, 2 runs (44 atoms): 35 s (32 k-points, 2 steps) and 44 s (12 k-points, 7 steps) on 16 vCPUs (AMD EPYC).", "r²SCAN+rVV10 single point with band energies, 3 runs (44 atoms, 24 k-points): from 33 s (bands at 11 k-points) to 71 s (bands at 52 k-points) on 16 vCPUs (AMD EPYC), summing to 2.7 min.", "r²SCAN+rVV10+SOC single point with band energies (44 atoms, 9 k-points, bands at 14 k-points): 1.7 min on 16 vCPUs (AMD EPYC).", "Together these used 1.7 vCPU-hours."]}}